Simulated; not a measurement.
{"formula": "La2Rh3Sn5", "space_group": "Ibam", "property": "dilute substitutional solute", "of": {"solute": "Mo"}, "method": {"name": "r²SCAN supercell, relaxed in a fixed cell and corrected for its strain", "program": "dft", "known_error": "In pure non-magnetic metals, plain r²SCAN missed 22 measured heats of solution by 0.13 eV on average and up to 0.5, 32 changes of volume by 0.6 Å³ and up to 3.8, with transition metals' the worst, and 18 bindings with a vacancy by 0.07 eV and up to 0.2, and all three heats at saturation were 0.3 to 0.7 eV too high; no compound was checked; no magnet was checked in this functional."}, "notes": ["One atom of Mo took the place of one of Rh or Sn or La in an antiferromagnetic supercell of 80 atoms that repeats every 9.1 Å, and the atoms were relaxed in the fixed cell. Each of nine unlike sites was calculated.", "An element's sites are numbered in the order in which the structure lists them.", "The values leave out spin–orbit coupling."], "caution": "Some of these results are doubtful; see the notes after them.", "values": {"replaces": "Rh", "site": ["Rh", "4a", 0, 0, 0.25], "heat_of_solution_from_its_element_eV": 1.16, "chemical_potential_of_the_replaced_atom_for_that_heat_from_its_element_eV": -0.9, "heat_of_solution_at_saturation_eV": 1.16, "change_of_volume_Å3_per_solute_atom": 5.2, "solute_moment_μB": 1.2}, "structure": {"cell": {"a": 10.927, "b": 12.909, "c": 6.456}, "sites": [["La", "8j", 0.2295, 0.3579, 0], ["Rh", "4a", 0, 0, 0.25], ["Rh", "8j", 0.1075, 0.6399, 0], ["Sn", "4b", 0.5, 0, 0.25], ["Sn", "8g", 0, 0.225, 0.25], ["Sn", "8j", 0.1642, 0.0891, 0]], "relaxed_in": "r²SCAN", "starting_structure": "a measured one from the Crystallography Open Database"}, "ground_state": {"method": "r²SCAN", "program": "dft", "energy_above_hull_meV_per_atom": 0, "magnetic_order": "antiferromagnetic", "kind_of_order_is_decided_in_this_method": false}, "notes_on_the_results": {"notes": ["Its heat of solution on Rh1 is 1.16 eV, counted from bcc Mo (space group Im-3m). That is for the growth of the host that favours the solute most, with a chemical potential, counted from the element at 0 K, of −0.90 eV for Rh, in equilibrium with solid LaRhSn₂ from the Materials Project and solid LaRh₂Sn₄ from the Materials Project. The heat would be 1.40 eV on Sn2, 1.54 eV on Sn1, 1.67 eV on Rh2, 1.68 eV on Rh2, 1.80 eV on Sn3, 1.81 eV on Sn3, 3.21 eV on La and 3.29 eV on La, in the growth that favours each. So those differences needn't be site preferences. The Mo prefers the site of Rh1 to that of Sn2 by 0.45 eV where the host is grown poorest in Rh, the site of Rh1 to that of Sn2 by 0.04 eV where it is poorest in Sn, and the site of Rh1 to that of Sn2 by 0.38 eV where it is poorest in La. None of the compounds of Mo that were calculated would form first in that growth, so the heat at saturation is the same. The higher the heat at saturation, the less dissolves.", "With the Mo on Rh1, relaxing moves the nearest atoms: 6 Sn by between 0.02 Å inwards and 0.09 Å outwards. The Mo ends 0.02 Å off the site, and as nearest neighbours has 6 Sn at 2.75 to 2.93 Å and 2 Rh at 3.15 to 3.18 Å. By the cell's stress and the host's bulk modulus, each atom of Mo would swell the crystal by 5.2 Å³, or 23% of a mean atom's volume. The Mo has a moment of 1.17 μB. A real solute's may fluctuate or be screened, which this calculation can't show, and its size and heat depend on it. The cell has a net moment of 2.96 μB, along the solute's.", "On Sn2 the Mo would change the volume by −4.5 Å³, has next to no moment, and has 3 Rh at 2.46 to 3.13 Å and 2 Sn at 2.88 Å. On Sn1 it would change the volume by −1.5 Å³, has next to no moment, and has 4 Rh at 2.49 Å and 2 Sn at 3.21 Å. On Rh2 it would change the volume by +4.0 Å³, has a moment of 0.31 μB, and has 5 Sn at 2.67 to 2.71 Å. On Rh2 it would change the volume by +3.9 Å³, has a moment of 0.34 μB, and has 5 Sn at 2.67 to 2.72 Å. On La it would change the volume by −10.7 Å³, ends 0.69 Å off the site, has a moment of 2.44 μB, and has 6 Sn at 2.94 to 3.25 Å and 4 Rh at 3.08 to 3.44 Å.", "No site between the atoms was calculated. Each cell was relaxed again after the Mo had been pushed 0.3 Å off its place, so that no symmetry could hold it. That gained no more than 0.02 eV. A lower form may still have been missed. Zero-point motion and the entropy of vibrations are left out.", "The real host may have no moments, and any that they induce on the solute would then be false too.", "The remaining notes are on the crystal's structure and ground state.", "Learned potentials relaxed some other structures of this formula and put them higher, and DFT didn't calculate them, so one may still be lower.", "The magnetic order is undecided, since the lowest states are too close to rank with confidence. DFT often gives a metal weak moments that the real one lacks, so this one's may not be real."]}, "run_times": {"this_property": ["Choice of a supercell: 2 s on 16 vCPUs (AMD EPYC).", "r²SCAN single point, 21 runs (spin-polarised): from 3.3 min to 14 min (both of those: 80 atoms, 12 k-points) on 16 vCPUs, summing to 2.7 h.", "r²SCAN single point, 9 runs (80 atoms, 100 k-points, spin-polarised): 19 to 40 min each on 32 vCPUs (Intel Xeon), summing to 4.1 h.", "r²SCAN relaxation in a fixed cell, 27 runs (80 atoms, 12 k-points, spin-polarised): from 3.0 min (4 steps) to 24 min (6 steps) on 16 vCPUs, summing to 5.5 h.", "Together these used 263 vCPU-hours.", "Its runs, timed or not, include those on the perfect crystal, but not any shared ones behind its elements' energies and its competing phases."]}}